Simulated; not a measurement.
{"formula": "Cu3MnO6", "space_group": "Cmmm", "property": "Bader charges", "method": {"name": "r²SCAN+U (U = 3 eV on Cu and 1.7 eV on Mn), with Bader's analysis of the density", "program": "our DFT code", "known_error": "In our tests on over 100 crystals, our DFT code's and VASP's mean charges of an element differed by 0.01 e in the median, and by about 0.3 e at most, in perchlorates, where our DFT code's match a calculation with all the electrons."}, "notes": ["Sites are numbered by element in the order of the structure's list, and are given only where an element's atoms differ by 0.05 e or more.", "A Bader charge is not an oxidation state: in a salt it's usually smaller, and in an alloy it also counts how the atoms share the space.", "Our own script averages the atoms' charges, and gives any maximum of the density on a bond between two like atoms of a non-metal or metalloid to those atoms.", "Electrons between the atoms, as in an electride, count as an atom's unless the density has a maximum there.", "The remaining notes are on the crystal's structure and ground state.", "r²SCAN+U can choose the wrong magnetic order, or give one to a crystal that really has none."], "caution": "The crystal's structure or ground state is in some doubt; see the notes after the results.", "values": {"mean_charges_e": {"Cu": 1.35, "Mn": 1.87, "O": -0.99}, "charges_of_unlike_sites_e": {"Cu1": 1.23, "Cu2": 1.42, "O1": -1.03, "O2": -0.97}, "mean_basin_volumes_Å3": {"Cu": 8.5, "Mn": 8.2, "O": 10.9}}, "structure": {"cell": {"a": 6.947, "b": 9.611, "c": 2.968}, "sites": [["Cu", "2a", 0, 0, 0], ["Cu", "4f", 0.25, 0.25, 0.5], ["Mn", "2b", 0.5, 0, 0], ["O", "4j", 0, 0.3665, 0.5], ["O", "8p", 0.1917, 0.1267, 0]], "relaxed_in": "r²SCAN+U (U = 3 eV on Cu and 1.7 eV on Mn)", "starting_structure": "a calculated one from the Alexandria database"}, "ground_state": {"method": "r²SCAN+U", "program": "our DFT code", "energy_above_hull_meV_per_atom": 162, "magnetic_order": "ferrimagnetic", "kind_of_order_is_decided_in_this_method": false}, "notes_on_the_results": {"notes": ["The remaining notes are on the crystal's structure and ground state.", "The crystal comes out as a metal with its U, which suits insulators: a U favours moments, and an order of charges or orbitals that would open a gap can be missed."]}, "run_times": {"this_property": ["Our DFT code, r²SCAN+U single point with Bader charges (10 atoms, 882 k-points, spin-polarised): 40 s on 16 vCPUs (AMD EPYC)."]}}